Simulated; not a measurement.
{"formula": "Na2Ni2MnO6", "space_group": "C2/m", "property": "effective masses", "method": {"name": "r²SCAN+U without spin–orbit coupling or phonons, as the bare bands' conductivity masses, averaged over each edge's carriers at 300 K", "program": "The DFT code and BoltzTraP2 26.3.1"}, "notes": ["A carrier's mass is the harmonic mean over directions.", "The distance to the next band is the least at one k-point, among the states within 0.1 eV of the edge.", "The moments are held in their order, which a real crystal may have lost at 300 K. Another order, even of nearly the same energy, can halve or double a heavy mass.", "These masses can depend strongly on the U, and with the same U two codes differed by a quarter in one of our tests. Real carriers in such a crystal may hop as small polarons, which are left out.", "The remaining notes are on the crystal's structure and ground state.", "In our tests on oxides, the gap in r²SCAN with a U missed measured ones by 0.5 eV on average, and was about as often too wide as too narrow.", "r²SCAN+U can choose the wrong magnetic order, or give one to a crystal that really has none."], "caution": "Some of these results are doubtful; see the notes after them.", "values": {"electron_mass_mₑ": 4.6, "electron_masses_by_direction_mₑ": {"along b": 2.2, "at 4° from the normal to the ab plane": 6.1, "at 4° from a": 23}, "electron_density_of_states_mass_mₑ": 7.2, "effective_density_of_conduction_states_at_300_K_per_cm3": 4.9e+20, "distance_to_the_next_conduction_band_of_its_spin_eV": 0.35, "hole_mass_mₑ": 2.8, "hole_masses_by_direction_mₑ": {"along a": 1.6, "along b": 2.4, "normal to the ab plane": 39}, "hole_density_of_states_mass_mₑ": 7.4, "effective_density_of_valence_states_at_300_K_per_cm3": 5e+20, "distance_to_the_next_valence_band_of_its_spin_eV": 0.29}, "structure": {"cell": {"a": 5.142, "b": 8.433, "c": 5.726, "beta": 109.51}, "sites": [["Na", "4g", 0, 0.1733, 0], ["Ni", "4h", 0, 0.3336, 0.5], ["Mn", "2c", 0, 0, 0.5], ["O", "4i", 0.2609, 0, 0.3216], ["O", "8j", 0.2112, 0.1679, 0.6919]], "relaxed_in": "r²SCAN+U (U = 2.4 eV on Ni and 1.7 eV on Mn)", "starting_structure": "a calculated one from the Open Quantum Materials Database"}, "ground_state": {"method": "r²SCAN+U", "program": "dft", "energy_above_hull_meV_per_atom": 1, "magnetic_order": "antiferromagnetic"}, "notes_on_the_results": {"notes": ["The gap of these bands, 0.88 eV, is well under HSE06's, 2.40, but HSE06 can overstate the gaps of such compounds, so either may be the nearer.", "The magnetic cell is twice as large as the crystal's primitive cell. That folds the bands, so the next band can be the same one, brought from another wavevector."], "on_the_method": {"known_error": "We have no test on magnets or on bands as narrow as its electrons', whose masses depend strongly on the functional and the U, and whose real carriers often hop as small polarons."}}, "run_times": {"this_property": ["r²SCAN+U single point with band energies, 6 runs (22 atoms, 180 k-points, spin-polarised): from 29 s (bands at 291 k-points) to 83 s (bands at 320 k-points) on 16 vCPUs, summing to 4.8 min.", "BoltzTraP2, band interpolation and Boltzmann transport (22 atoms, 8 bands, 592 irreducible k-points): 6 s on 4 vCPUs (AMD EPYC).", "Together these used 77 vCPU-minutes."]}}